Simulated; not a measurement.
{"formula": "Zr2NbAu", "space_group": "P4/mmm", "property": "Bader charges", "method": {"name": "r²SCAN, with Bader's analysis of the density", "program": "our DFT code", "known_error": "In our tests on over 100 crystals, our DFT code's and VASP's mean charges of an element differed by 0.01 e in the median, and by about 0.3 e at most, in perchlorates, where our DFT code's match a calculation with all the electrons."}, "notes": ["A Bader charge is not an oxidation state: in a salt it's usually smaller, and in an alloy it also counts how the atoms share the space.", "Our own script averages the atoms' charges, and gives any maximum of the density on a bond between two like atoms of a non-metal or metalloid to those atoms.", "Electrons between the atoms, as in an electride, count as an atom's unless the density has a maximum there.", "The values leave out spin–orbit coupling."], "values": {"mean_charges_e": {"Zr": 1.07, "Nb": -0.6, "Au": -1.54}, "mean_basin_volumes_Å3": {"Zr": 16.2, "Nb": 21.9, "Au": 25.6}}, "structure": {"cell": {"a": 3.45, "c": 6.71}, "sites": [["Zr", "2g", 0, 0, 0.244], ["Nb", "1c", 0.5, 0.5, 0], ["Au", "1d", 0.5, 0.5, 0.5]], "relaxed_in": "r²SCAN", "starting_structure": "a calculated one from the Alexandria database"}, "ground_state": {"method": "r²SCAN", "program": "our DFT code", "energy_above_hull_meV_per_atom": 40, "magnetic_order": "none"}, "run_times": {"this_property": ["Our DFT code, r²SCAN single point with Bader charges (4 atoms, 2,700 k-points): 11 s on 4 vCPUs (AMD EPYC)."]}}